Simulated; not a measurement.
{"material": "amorphous SiO₂/largely crystalline HfO₂ with an oxide layer of 50% Ba and 50% La", "family": "dipole layers between amorphous silica and largely crystalline hafnia", "design": {"dopant": "Ba", "codopant": "La", "share": 50}, "added_cations_1e14_per_cm2": {"Ba": 3.63, "La": 3.63}, "method": "Learned potentials made this structure. NEP89 quenched the two films, and PET-MAD relaxed them, and then, with every mass set to 25 u, melted the middle of the stack at 5000 K, held it at 3200 K for 4.5 ps, cooled it to 1400 K in 9 ps and then to 100 K, and relaxed it. r²SCAN at 500 eV (PAW, Γ point, dipole correction) then relaxed it for up to 12 steps, towards 0.12 eV/Å. Atoms tagged 0 stayed where the potentials put them, and those tagged 2 moved as one body. The undoped stacks' and crystalline oxides' values were calculated beforehand in the DFT code, with the same PAW files. A threshold shift is the vacuum step of a blank, which is the same stack with a layer of HfO₂, less this stack's.", "check_against_measurements": "This method missed its check: for six elements, differences between mean shifts were 0.32 V off, where 0.25 was allowed and predicting no change gives 0.44. That supports a large change's direction, and not its size. The other quantities are unchecked. No measured shift was compared for Ba.", "limits": "There is no silicon channel, gate metal or fixed charge, and the layer was put at the interface by hand. The potentials have no explicit long-range electrostatics. PET-MAD's energies favour large dipoles more than r²SCAN's do, so it probably exaggerates differences between layers. The slab's free faces can set its gap. The melt's height is fixed by an assumed volume for each oxide, which the added thickness mostly repeats.", "note": "This is one small glass. Its step scatters from glass to glass by 0.6 to 1.2 V, depending on the layer, so only the mean of many is a prediction. A state's shares are as the DFT code divides it among the atoms, and another division would give other shares.", "zero_of_the_shifts": "The blank only adds HfO₂ to HfO₂, which should shift nothing, yet its vacuum step lies 0.26 ± 0.05 V from that of the stack with no layer, for an unknown cause. So the zero of these shifts is unsure by about that much, and those from the blank were mostly more negative than the measured ones.", "threshold_shift_of_all_cells_V": {"mean": -1.017, "standard_error": 0.071, "cells": 128, "mean_from_the_stack_with_no_layer": -0.752}, "r2SCAN": {"vacuum_step_hafnia_less_silica_eV": -1.708, "slab_gap_eV": 3.524, "highest_filled_state_shares": {"Si": 0.05, "O": 0.91, "Hf": 0.0, "Ba": 0.05, "La": 0.0}, "lowest_empty_state_shares": {"Si": 0.0, "O": 0.4, "Hf": 0.6, "Ba": 0.0, "La": 0.0}, "threshold_shift_V": -0.313, "largest_force_left_eV_per_angstrom": 0.061, "dopants": {"Ba": {"effective_coordination_number": 6.11, "oxygen_bond_angstrom": 2.712, "share_of_its_oxygens_on_Si": 0.76, "share_of_its_oxygens_on_Hf": 0.43}, "La": {"effective_coordination_number": 5.1, "oxygen_bond_angstrom": 2.426, "share_of_its_oxygens_on_Si": 0.37, "share_of_its_oxygens_on_Hf": 0.63}}, "Si_O_Si_bridges": 42, "oxygens_on_one_Si": 12, "O_O_bonds": 0}, "structure_from_the_learned_potentials": {"cell_angstrom": [10.5, 10.5, 30.0], "elements": "Si O O Si O O Si O O O O O O O O O O O Si Si O Si O O O O Si Si O O Si O O Si Si O Si O Si Si O O O O Si Si O O O O O O O Si Si O O O Si Si Si O O Si O O O Si O O O Si O Hf Hf O Hf O O O Hf O O Hf O O O O O O Hf Hf Hf O O O O Hf O Hf Hf O O Hf Hf O O Hf O Hf Hf O Hf O Hf O Hf O O O O O Hf O O Hf O O O Hf O O O O O O O O O O O Hf O Hf Ba O O La O O Ba O O La Ba O O La O O Ba La", "tags": "110110010111001001101111011001000100010100000111100100100011011010001010111222122112212221121211222211121221122221121111221122121121211221221112111111111111111111", "positions_angstrom": [[6.461, 10.408, 14.179], [3.314, 6.543, 10.084], [6.627, 9.704, 5.578], [0.78, 8.723, 12.251], [5.457, 1.033, 13.706], [6.718, 4.893, 7.772], [4.509, 2.993, 8.485], [5.886, 2.933, 9.357], [7.6, 8.615, 7.869], [7.949, 0.51, 14.579], [1.682, 7.403, 12.082], [6.531, 8.584, 10.338], [5.556, 5.339, 5.434], [1.045, 4.351, 6.095], [4.109, 9.876, 10.045], [8.348, 3.036, 8.435], [1.243, 9.675, 5.708], [7.412, 4.742, 10.383], [10.181, 3.415, 14.442], [0.204, 8.68, 6.485], [4.869, 8.043, 12.479], [6.357, 8.25, 11.901], [3.591, 5.849, 12.712], [10.469, 1.982, 15.215], [4.457, 6.346, 7.554], [0.024, 0.88, 9.195], [2.552, 6.19, 11.481], [7.862, 9.688, 6.654], [9.864, 2.401, 6.398], [10.07, 3.161, 10.585], [4.021, 10.445, 8.594], [7.293, 3.114, 5.986], [2.915, 6.08, 5.461], [0.723, 2.242, 9.779], [3.371, 5.82, 8.617], [4.822, 3.277, 6.905], [7.117, 3.914, 9.015], [0.835, 9.425, 10.746], [1.555, 5.878, 6.351], [8.202, 6.018, 11.017], [3.652, 4.265, 9.034], [3.831, 10.454, 5.474], [1.917, 5.953, 7.932], [3.85, 1.557, 8.684], [6.113, 4.17, 6.433], [0.139, 4.282, 11.614], [8.545, 7.009, 9.787], [9.499, 5.438, 11.786], [6.989, 9.457, 12.813], [1.891, 1.73, 6.327], [5.171, 9.845, 7.612], [8.58, 3.223, 14.253], [8.015, 0.734, 7.143], [0.844, 2.901, 6.831], [4.281, 7.03, 13.673], [9.223, 9.119, 5.976], [2.683, 10.059, 7.759], [0.941, 3.118, 8.445], [10.476, 9.791, 9.427], [7.867, 8.452, 9.434], [2.395, 0.167, 6.272], [1.533, 4.963, 11.193], [8.915, 9.595, 9.9], [8.362, 2.306, 6.964], [1.424, 9.795, 13.292], [4.749, 7.971, 5.555], [0.517, 7.113, 6.093], [4.431, 6.442, 5.94], [3.362, 7.835, 14.727], [0.293, 8.938, 8.092], [1.795, 1.917, 10.873], [5.069, 9.499, 6.013], [7.963, 8.771, 19.776], [5.864, 2.024, 20.387], [9.011, 0.093, 19.203], [3.694, 9.087, 22.746], [4.811, 7.339, 23.035], [6.176, 0.336, 24.508], [4.138, 3.919, 16.266], [3.692, 5.592, 22.747], [4.809, 0.338, 23.032], [6.662, 2.73, 16.321], [7.085, 3.376, 19.375], [7.475, 9.081, 24.136], [3.694, 2.09, 22.745], [2.504, 7.678, 20.173], [8.944, 5.585, 22.747], [6.22, 2.082, 22.549], [8.619, 0.332, 24.558], [10.355, 5.589, 18.562], [9.158, 7.285, 19.14], [2.226, 9.086, 24.14], [9.591, 5.773, 16.381], [3.37, 3.84, 24.559], [2.653, 0.637, 16.795], [4.743, 1.901, 18.649], [8.619, 3.83, 24.557], [4.809, 3.84, 23.033], [8.624, 7.334, 24.564], [7.471, 2.081, 24.134], [3.581, 10.462, 18.344], [5.43, 5.453, 18.405], [9.975, 2.014, 19.06], [2.224, 2.088, 24.135], [5.409, 3.531, 17.593], [0.928, 3.838, 24.509], [8.946, 9.081, 22.746], [1.155, 9.007, 20.447], [5.013, 3.878, 20.926], [10.063, 7.333, 23.038], [10.059, 3.833, 23.034], [0.975, 9.077, 22.556], [7.474, 5.582, 24.136], [10.274, 0.249, 20.933], [6.117, 9.227, 20.352], [3.375, 7.34, 24.566], [0.981, 2.033, 20.409], [10.375, 7.355, 20.9], [8.298, 5.885, 14.957], [4.859, 0.292, 20.918], [6.222, 9.08, 22.552], [6.182, 7.334, 24.509], [8.459, 1.925, 16.051], [10.267, 3.789, 20.888], [6.178, 3.836, 24.507], [2.223, 5.588, 24.139], [2.116, 3.35, 19.548], [0.97, 2.082, 22.551], [5.368, 9.402, 18.54], [9.058, 3.944, 19.175], [6.222, 5.583, 22.551], [2.141, 0.285, 19.77], [0.972, 5.582, 22.553], [10.45, 7.528, 15.791], [3.167, 8.671, 17.429], [3.37, 0.339, 24.558], [8.943, 2.081, 22.743], [0.375, 4.595, 15.286], [0.932, 7.333, 24.514], [0.928, 0.338, 24.508], [7.319, 0.656, 20.163], [6.119, 5.494, 20.285], [5.409, 7.322, 20.79], [10.06, 0.332, 23.034], [9.586, 0.865, 12.495], [8.077, 5.707, 19.978], [9.759, 8.546, 12.725], [8.393, 8.02, 14.58], [8.264, 7.055, 17.401], [10.392, 9.01, 18.821], [6.017, 3.916, 14.075], [9.041, 3.749, 17.173], [7.268, 6.855, 12.105], [1.7, 5.583, 20.307], [1.85, 3.026, 16.89], [0.369, 3.426, 12.975], [6.14, 9.245, 15.275], [5.104, 7.633, 16.721], [8.63, 0.431, 17.321], [5.455, 6.404, 14.572], [3.476, 0.491, 12.037], [1.685, 9.135, 15.703]]}, "structure_after_r2SCAN": {"cell_angstrom": [10.5, 10.5, 30.0], "elements": "Si O O Si O O Si O O O O O O O O O O O Si Si O Si O O O O Si Si O O Si O O Si Si O Si O Si Si O O O O Si Si O O O O O O O Si Si O O O Si Si Si O O Si O O O Si O O O Si O Hf Hf O Hf O O O Hf O O Hf O O O O O O Hf Hf Hf O O O O Hf O Hf Hf O O Hf Hf O O Hf O Hf Hf O Hf O Hf O Hf O O O O O Hf O O Hf O O O Hf O O O O O O O O O O O Hf O Hf Ba O O La O O Ba O O La Ba O O La O O Ba La", "tags": "110110010111001001101111011001000100010100000111100100100011011010001010111222122112212221121211222211121221122221121111221122121121211221221112111111111111111111", "positions_angstrom": [[6.529, 10.287, 14.157], [3.336, 6.555, 10.07], [6.627, 9.704, 5.578], [0.8, 8.674, 12.23], [5.529, 0.933, 13.733], [6.718, 4.893, 7.772], [4.509, 2.993, 8.485], [5.884, 2.939, 9.365], [7.6, 8.615, 7.869], [8.041, 0.342, 14.535], [1.689, 7.348, 12.057], [6.538, 8.512, 10.298], [5.556, 5.339, 5.434], [1.045, 4.351, 6.095], [4.13, 9.88, 10.047], [8.348, 3.036, 8.435], [1.243, 9.675, 5.708], [7.434, 4.72, 10.386], [10.319, 3.254, 14.361], [0.204, 8.68, 6.485], [4.888, 7.964, 12.436], [6.369, 8.187, 11.858], [3.612, 5.77, 12.658], [10.618, 1.824, 15.131], [4.457, 6.346, 7.554], [0.008, 0.863, 9.189], [2.569, 6.153, 11.447], [7.862, 9.688, 6.654], [9.864, 2.401, 6.398], [10.081, 3.122, 10.568], [4.021, 10.445, 8.594], [7.293, 3.114, 5.986], [2.915, 6.08, 5.461], [0.734, 2.213, 9.76], [3.371, 5.82, 8.617], [4.822, 3.277, 6.905], [7.117, 3.914, 9.015], [0.852, 9.408, 10.738], [1.555, 5.878, 6.351], [8.255, 5.983, 10.996], [3.652, 4.265, 9.034], [3.831, 10.454, 5.474], [1.917, 5.953, 7.932], [3.85, 1.557, 8.684], [6.113, 4.17, 6.433], [0.187, 4.235, 11.58], [8.59, 6.976, 9.762], [9.538, 5.387, 11.776], [7.013, 9.387, 12.757], [1.891, 1.73, 6.327], [5.171, 9.845, 7.612], [8.726, 3.023, 14.139], [8.015, 0.734, 7.143], [0.844, 2.901, 6.831], [4.333, 6.923, 13.615], [9.223, 9.119, 5.976], [2.683, 10.059, 7.759], [0.941, 3.118, 8.445], [10.483, 9.777, 9.428], [7.89, 8.415, 9.42], [2.395, 0.167, 6.272], [1.556, 4.934, 11.114], [8.924, 9.565, 9.907], [8.362, 2.306, 6.964], [1.454, 9.709, 13.292], [4.749, 7.971, 5.555], [0.517, 7.113, 6.093], [4.431, 6.442, 5.94], [3.412, 7.68, 14.696], [0.293, 8.938, 8.092], [1.826, 1.877, 10.823], [5.069, 9.499, 6.013], [8.094, 8.548, 19.684], [6.007, 1.792, 20.291], [9.149, -0.134, 19.116], [3.851, 8.85, 22.654], [4.969, 7.101, 22.942], [6.334, 0.098, 24.415], [4.307, 3.774, 16.195], [3.85, 5.355, 22.654], [4.966, 0.1, 22.94], [6.83, 2.574, 16.233], [7.234, 3.154, 19.293], [7.632, 8.844, 24.043], [3.851, 1.852, 22.652], [2.629, 7.442, 20.054], [9.102, 5.347, 22.654], [6.378, 1.844, 22.456], [8.776, 0.094, 24.465], [10.49, 5.382, 18.459], [9.284, 7.068, 19.056], [2.384, 8.848, 24.047], [9.669, 5.59, 16.288], [3.527, 3.602, 24.466], [2.741, 0.482, 16.744], [4.901, 1.68, 18.545], [8.776, 3.593, 24.464], [4.966, 3.603, 22.94], [8.781, 7.096, 24.471], [7.629, 1.844, 24.041], [3.705, 10.289, 18.259], [5.605, 5.254, 18.32], [10.114, 1.79, 18.98], [2.381, 1.851, 24.042], [5.57, 3.33, 17.51], [1.085, 3.601, 24.416], [9.103, 8.844, 22.654], [1.294, 8.774, 20.35], [5.164, 3.646, 20.836], [10.22, 7.096, 22.946], [10.216, 3.596, 22.941], [1.132, 8.839, 22.463], [7.632, 5.345, 24.043], [10.412, 0.015, 20.84], [6.25, 8.999, 20.256], [3.533, 7.103, 24.473], [1.116, 1.8, 20.315], [10.514, 7.135, 20.809], [8.35, 5.648, 14.89], [4.996, 0.068, 20.824], [6.38, 8.842, 22.459], [6.339, 7.096, 24.416], [8.614, 1.738, 15.973], [10.416, 3.559, 20.8], [6.335, 3.599, 24.414], [2.381, 5.351, 24.046], [2.254, 3.115, 19.452], [1.128, 1.844, 22.458], [5.483, 9.18, 18.457], [9.202, 3.724, 19.085], [6.379, 5.346, 22.458], [2.272, 0.061, 19.697], [1.129, 5.345, 22.46], [10.466, 7.351, 15.655], [3.234, 8.511, 17.375], [3.527, 0.102, 24.465], [9.101, 1.843, 22.65], [0.492, 4.432, 15.229], [1.09, 7.095, 24.422], [1.086, 0.1, 24.416], [7.454, 0.422, 20.07], [6.272, 5.263, 20.2], [5.556, 7.092, 20.703], [10.217, 0.095, 22.941], [9.5, 0.777, 12.375], [8.226, 5.484, 19.901], [9.77, 8.485, 12.667], [8.412, 7.821, 14.473], [8.354, 6.844, 17.34], [10.527, 8.785, 18.718], [6.2, 3.84, 14.026], [9.181, 3.538, 17.096], [7.309, 6.809, 12.077], [1.806, 5.347, 20.206], [2.004, 2.886, 16.787], [0.503, 3.358, 12.906], [6.224, 9.098, 15.226], [5.167, 7.456, 16.662], [8.781, 0.248, 17.244], [5.546, 6.31, 14.474], [3.478, 0.47, 12.058], [1.721, 8.973, 15.662]]}, "run_times": ["melt and quench of 2 cells with the learned potential PET-MAD, 64 runs (162 atoms): 1,986 to 5,332 s each on 4 vCPUs (AMD EPYC, Intel Xeon).", "r²SCAN relaxation, 128 runs (162 atoms): 138 to 1,000 s each on 16 vCPUs (AMD EPYC, Intel Xeon).", "HSE06 single point, 4 runs (162 atoms): 457 to 751 s each on 16 vCPUs (AMD EPYC)."]}